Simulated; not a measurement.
{"formula": "ZnSiO3", "space_group": "C2/c", "property": "barrier to an ion's migration", "of": {"ion": "Zn", "charge": 2, "mechanism": "interstitial", "path": "the easiest"}, "method": {"name": "r²SCAN in a supercell, on paths from nudged elastic bands in the learned potential PET-MAD", "program": "The DFT code, with UPET 0.3.1 and ASE 3.30 for the paths", "known_error": "For insulators' own interstitials we have compared only four barriers with measurements, and plain r²SCAN was 0.2 to 0.4 eV too low for F in three fluorites, and 0.06 for Ag in AgBr."}, "notes": ["The barrier is the least energy, above the lowest form of one isolated interstitial, at which the hops that were found join into an endless path. The energy to make the interstitial, its binding to other defects, and zero-point motion are left out.", "The supercell has 60 atoms and repeats every 9.2 Å, with the crystal's lattice held. The interstitial is made by adding Zn²⁺, against a uniform background charge, so no polaron goes with it.", "The potential's own figures and the hops' lengths come from structures that the learned potential PET-MAD relaxed and DFT didn't. The potential was trained on r²SCAN, and has no notion of charge.", "Within one search, any second potential only recalculates the energies, with no atom moved, and its figures aren't given here.", "An element's sites are numbered in the order in which the structure lists them.", "The search follows a limited number of forms and hops, and can miss a lower path.", "Fixed settings of the search for hops, unless a run says otherwise: BFGS relaxes the defect's forms to 0.015 eV/Å or for 150 steps, whichever comes first. Each hop is first relaxed halfway along, in up to 5 of the roomiest ways past the atoms in between. Only hops that may bear on a barrier, and a few more, get a band, by one of those ways. Another way gets one only if its middle lies below that band's top, so a lower way can be missed. A band starts with 5 to 9 images between its ends, and has springs of 1 eV/Å² and the improved tangent. FIRE moves it to 0.3 eV/Å or for 25 steps, and then, with its top image climbing and looser limits for the others, to 0.04 eV/Å or for 80 steps. A band that passes a resting place is split there. A top image that hasn't settled is then moved on its own, by BFGS. A hop is given up if its ends relax to other places, if over 0.12 eV/Å is left on its top image, or if an atom jumps over 2.2 Å between images. In a larger cell BFGS relaxes each form and saddle to 0.01 eV/Å or for 110 steps, with a saddle kept from moving along its unstable mode, or along its band if none is found. It counts as lost there if its fastest atom's distance to one of its 4 nearest neighbours changes by over 0.3 Å. Any band still running 120 minutes into the search is stopped, and so is any relaxation at 180 minutes.", "Fixed settings of the denser bands in PET-MAD: up to 12 hops that still have no saddle, and may decide the easiest path or the barrier that was asked for, get such bands from two starts, and keep the lower. Those have 7 to 35 images between their ends, whatever number the run has set, and springs of 5 eV/Å². FIRE moves them whole for up to 250 steps, and only then do their top images climb, by BFGS. They are given up 220 minutes into the search, and in this potential the search's other two limits on time are 180 minutes longer than usual.", "Fixed settings of DFT's correction of a hop: it takes up to 10 quasi-Newton steps, which start from the potential's force constants and move no atom over 0.2 Å. They end once the next is predicted to change the energy by under 0.02 eV, or 0.06 after the last that is allowed, and that change is added. A saddle whose first forces reach 0.15 eV/Å (rms) is also tested by a step off it, if any step is left.", "The remaining notes are on the crystal's structure and ground state.", "The measured crystal that matches it was made under high pressure, and may be only metastable at normal pressure.", "The gap in r²SCAN is typically 20 to 30% too narrow, by our tests."], "caution": "Some of these results are doubtful; see the notes after them.", "structure": {"cell": {"a": 9.8, "b": 9.204, "c": 5.294, "beta": 111.72}, "sites": [["Zn", "4e", 0, 0.109, 0.25], ["Zn", "4e", 0, 0.766, 0.25], ["Si", "8f", 0.1976, 0.4154, 0.2334], ["O", "8f", 0.1207, 0.2606, 0.1253], ["O", "8f", 0.1231, 0.0865, 0.644], ["O", "8f", 0.1448, 0.4735, 0.4737]], "relaxed_in": "r²SCAN", "starting_structure": "a measured one from the Crystallography Open Database"}, "values": {"barrier_eV": 0.78, "path_crosses_the_crystal": "along c", "hops_calculated_in_DFT": [{"between": "two like forms of the interstitial", "atoms_move_by_Å": [4.6, 1.42, 1.41], "saddle_above_the_lowest_form_eV": 0.78}, {"between": "two like forms of the interstitial", "atoms_move_in_step": false, "atoms_move_by_Å": [3.88, 2.83, 1.42, 1.41], "saddle_above_the_lowest_form_eV": 0.97}], "neighbours_of_the_ion_that_moves_farthest": {"at_the_limiting_saddle": "2 O at 1.84 Å, 4 more O at 2.27 to 2.37 Å and 2 Si at 2.61 Å", "nearest_other_atom_there": "Zn at 2.48 Å", "nearest_O_there_had_they_not_moved": "1.57 Å"}, "by_the_learned_potential_alone": {"barrier_without_size_correction_eV": null, "energies_along_the_limiting_hop_without_size_correction_eV": [0.0, 0.36, 0.52, 0.69, 0.79, 0.84, 0.8, 0.69, 0.52, 0.37, 0.0], "limiting_hop_bows_by_Å": 0.2}}, "ground_state": {"method": "r²SCAN", "program": "dft", "energy_above_hull_meV_per_atom": 28, "magnetic_order": "none"}, "notes_on_the_results": {"notes": ["As the potential relaxes it in this supercell, without DFT, the interstitial is a pair of Zn atoms 2.65 Å apart, in place of one on a site of Zn2.", "The barrier isn't corrected for the strain between the defect and its periodic copies, which is often worth 0.1 eV. The potential's correction, from a cell of 300 atoms (15.4 Å), wasn't applied, since its energies shift there against each other by up to 0.32 eV, which is more than strain would explain, so the cell's size may matter more than usual. With the larger cell's energies, the potential's own barrier would go from 0.84 to 0.58 eV. No elastic band was run there, and its forms and saddles were only relaxed again, so one of them may have turned into another.", "On the potential's interstitial and saddle, r²SCAN found forces of 0.22 eV/Å (rms). Relaxing them in r²SCAN moved atoms by up to 0.17 Å. That took 1 step for the interstitial and 2 steps for the saddle.", "Of 13 candidate hops, the potential has a finished band for 11. With no correction for the cell's size, it has the limiting hop's top at 0.84 eV. The lowest hops that this calculation left to the potential are one in which 4 atoms move, but not in step, by 4.75, 2.83, 1.42 and 1.41 Å, with its top at 1.30 eV; one in which 3 atoms move together, by 3.19, 1.41 and 1.41 Å, at 1.33 eV; one in which 4 atoms move, but not in step, by 3.89, 3.72, 1.42 and 1.41 Å, at 1.40 eV. Those with no finished band include one in which 4 atoms move, by 2.83, 2.82, 1.42 and 1.41 Å, whose roughly relaxed middle lies at 2.35 eV.", "No barrier is given for all three directions, since one candidate hop's saddle wasn't reached or wasn't sought, and the learned potential's rough energy halfway along it, 0.85 eV in this supercell, leaves open that this hop gives a lower path, once 0.18 eV is allowed for that energy's error.", "The potential's own barrier has no value, since the top of a hop that may decide the barrier changes from 0.84 to 0.58 eV between supercells of 60 and 300 atoms. Taken as they stand, its energies give 0.84 eV in this supercell."]}, "run_times": {"this_property": ["The learned potential PET-MAD, relaxations and nudged elastic bands for an interstitial's hops, then single points of the smaller cell in PET-OMat (61 atoms, at least 11 paths, minima and saddles relaxed again with 301 atoms): 52 min on 16 vCPUs (Intel Xeon).", "The learned potential PET-MAD, finite-difference Hessian to precondition DFT's steps, 3 runs (61 atoms): 40 to 61 s each on 4 vCPUs (Intel Xeon), summing to 2.5 min.", "r²SCAN single point, 10 runs (61 atoms, 1 k-point, charged cell): 9 to 16 s each on 4 vCPUs (AMD EPYC), summing to 2.1 min.", "Together these used 14 vCPU-hours."]}}